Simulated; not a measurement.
{"formula": "MgV2O5", "space_group": "Cmcm", "property": "surface energy and band edges", "of": {"face": "(0 0 1)", "termination": "O, with V at 0.21 Å beneath it as cut"}, "method": {"name": "r²SCAN+U (U = 1 eV on V) on a slab, with HSE06 for the band edges that are marked so", "program": "dft", "known_error": "Magnets with a gap are untested, and on ten faces of other crystals ionisation energies were on average 0.8 eV too low in r²SCAN and 0.4 eV off in HSE06, and up to 1.7 and 1.1 too low. No slab in those tests had a U."}, "notes": ["The slab was started in the crystal's magnetic order, and no other was tried at the face.", "The band edges are the crystal's own, and leave out the face's states in the gap.", "The moments are sizes, for each element's outermost atoms, however deep those lie. Each is within a sphere whose radius is about 0.4 of its atom's shortest bond, so a change in that bond at the face changes the value by that alone.", "The cut breaks 10.9 V–O (1.96 Å) bonds per nm², for the two new faces together.", "The slab is bare and stoichiometric. A learned potential (PET-OMat) chose its cut and starting positions, from which r²SCAN+U relaxed it, with its middle held. A reconstruction may have been missed.", "The remaining notes are on the crystal's structure and ground state.", "r²SCAN+U can choose the wrong magnetic order, or give one to a crystal that really has none.", "A U can give moments to a compound with one d electron that really has none, as it does the metal SrVO₃, and VO₂, whose ions really pair."], "caution": "Some of these results are doubtful; see the notes after them.", "values": {"surface_energy_J_per_m2": 1.13, "ionisation_energy_eV": 5.46, "electron_affinity_eV": 3.21, "ionisation_energy_hse06_eV": 6.41, "electron_affinity_hse06_eV": 2.59, "gap_at_face_eV": 1.98, "empty_surface_states_below_conduction_bottom_eV": 0.27, "tensile_surface_stress_averaged_over_directions_N_per_m": 2.1, "outer_atoms_move_out_from_slab_middle_A": {"O": -0.02}, "moment_within_spheres_of_topmost_atoms_μB": {"V": 0.65}, "their_moment_within_spheres_in_the_crystal_μB": {"V": 0.7}}, "structure": {"cell": {"a": 3.672, "b": 9.989, "c": 11.024}, "sites": [["Mg", "4c", 0, 0.1111, 0.25], ["V", "8f", 0, 0.1999, 0.5972], ["O", "4c", 0, 0.6981, 0.25], ["O", "8f", 0, 0.041, 0.6274], ["O", "8f", 0, 0.2361, 0.0779]], "relaxed_in": "r²SCAN+U (U = 1 eV on V)", "starting_structure": "a calculated one from the Materials Project", "slab": {"atoms": 64, "thickness_A": 22.0, "surface_cell": {"a": 5.32, "b": 7.34, "gamma": 69.9}}}, "ground_state": {"method": "r²SCAN+U", "program": "dft", "energy_above_hull_meV_per_atom": 20, "magnetic_order": "antiferromagnetic"}, "notes_on_the_results": {"notes": ["In HSE06 the crystal and the slab may have their open shells in different states, so its band edges are less sure.", "In the slab's middle, the orbitals that have a U started from the crystal's own filling. Near its faces they went on from a thinner slab's, which had started from that too. The free atoms were slightly shaken. Some or all of the outer V ions ended in another filling than the crystal's. The outer ions' other fillings weren't searched, and one may lie lower."]}, "run_times": {"this_property": ["The learned potential PET-OMat, first guess at the structure, which DFT may not use (32 atoms): 10 s on 4 vCPUs (AMD EPYC).", "The learned potential PET-OMat, screening and relaxations of candidate slabs, 5 runs: from 11 s (at most 96 atoms) to 13 min (at most 200 atoms, 6 faces) on 16 vCPUs (AMD EPYC), summing to 28 min.", "r²SCAN+U relaxation in a fixed cell, with its SCF unconverged (96 atoms, 6 k-points, spin-polarised, cell with vacuum): 20 min on 16 vCPUs (AMD EPYC).", "r²SCAN+U relaxation in a fixed cell, with its SCF unconverged, 4 runs (192 atoms, 2 k-points, spin-polarised, cell with vacuum): 22 to 70 min each on 32 vCPUs (AMD EPYC), summing to 3.0 h.", "r²SCAN+U relaxation in a fixed cell, unfinished (96 atoms, 6 k-points, spin-polarised, cell with vacuum): 5.0 h on 32 vCPUs (AMD EPYC).", "r²SCAN+U relaxation in a fixed cell, out of memory, 2 runs (192 atoms, 2 k-points, spin-polarised, cell with vacuum): 14 to 21 s each on 32 vCPUs (AMD EPYC).", "r²SCAN+U relaxation in a fixed cell, 3 runs (spin-polarised): from 2.1 min (32 atoms, 36 k-points, 5 steps) to 12 min (64 atoms, 12 k-points, cell with vacuum, 7 steps) on 16 vCPUs (AMD EPYC), summing to 19 min.", "r²SCAN+U single point, 4 runs (spin-polarised): from 9 s (32 atoms, 36 k-points) to 3.0 min (64 atoms, 12 k-points, cell with vacuum) on 16 vCPUs (AMD EPYC), summing to 4.5 min.", "r²SCAN+U single point with band energies, 2 runs (spin-polarised): 10 s (32 atoms, 24 k-points, bands at 1 k-point) and 8.7 min (64 atoms, 12 k-points, bands at 29 k-points, cell with vacuum) on 16 vCPUs (AMD EPYC).", "HSE06 single point with band energies (32 atoms, 24 k-points, bands at 3 k-points, spin-polarised): 4.4 min on 16 vCPUs (AMD EPYC).", "HSE06 single point (32 atoms, 6 k-points, spin-polarised, cell with vacuum): 9.2 min on 16 vCPUs (AMD EPYC).", "Together these used 282 vCPU-hours.", "These runs were for 4 cuts of its faces together."]}}